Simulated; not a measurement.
{"formula": "NiTiO3", "space_group": "R-3", "property": "the electronic and static permittivities, Born charges and optical vibrations at Γ", "method": {"name": "the dielectric response, starting from the crystal as relaxed in revPBE+D3", "program": "our DFT code", "run_in": "revPBE+D3", "as_run": ["Our DFT code calculated the response to a field and the vibrations at Γ by perturbation theory in revPBE+D3, for the relaxed crystal, in its magnetic order."], "by_quantity": ["birefringence: revPBE+D3, of the electrons alone, at long wavelengths; in size", "refractive index: revPBE+D3, of the electrons alone, at long wavelengths"], "in_general": "Perturbation theory gives the electronic permittivity and, except in most magnets, the Born charges. Where it can't take the ground state's functional, another stands in. Harmonic vibrations give the ions' part. Against measurements, r²SCAN's electronic permittivity was typically 5% off (HSE06's 2%), at worst 31% high or 66% low, and the top frequency 3%. Across 120 crystals, r²SCAN's static permittivity was typically 4% off below 20, and 21% above. Our DFT code gives the electrons' response and force constants. A repeat uses VASP. Our own scripts take slopes where runs give only forces or Berry phases, impose symmetry and sum rules, find the modes, and apply Gonze and Lee's formulas.", "caveats": ["In our tests r²SCAN's ε∞ was 7% above measurement in GaAs, but 29% in Cu₂O, whose band edge has d states."]}, "notes": ["Our DFT code calculated the response to a field and the vibrations at Γ by perturbation theory in revPBE+D3, for the relaxed crystal, in its magnetic order."], "caution": "Some of these results are doubtful; see the notes after them.", "structure": {"cell": {"a": 5.043, "c": 13.7}, "sites": [["Ni", "6c", 0, 0, 0.1504], ["Ti", "6c", 0, 0, 0.3565], ["O", "18f", 0.0126, 0.6976, 0.2526]], "relaxed_in": "revPBE+D3", "starting_structure": "a measured one from the Crystallography Open Database"}, "values": {"electronic_permittivity": 8.49, "static_permittivity": 25.0, "refractive_index": 2.914, "birefringence": 0.051, "lowest_optical_vibration_at_Γ_in_cm⁻¹": 186, "highest_vibration_at_Γ_without_the_longitudinal_shift_in_cm⁻¹": 664, "highest_vibration_at_Γ_with_the_longitudinal_shift_in_cm⁻¹": 698}, "notes_on_the_results": {"notes": ["Electronic permittivity ε∞, with the ions held: 8.59 in the plane of a and b and 8.29 along c, with a mean of 8.49. Well below the gap and above the vibrations, the mean gives a refractive index of 2.914, and the birefringence is 0.051, with the lower index for a field along c. In revPBE+D3, whose gaps are usually too narrow, the least direct gap is only 1.35 eV, so the index and the figures that follow from it may be too large. In our tests r²SCAN's ε∞ was 7% above measurement in GaAs, but 29% in Cu₂O, whose band edge has d states.", "Born charges in e, as means over directions: Ni +2.19, Ti +5.54 (principal values +4.43, +6.10 and +6.10), O −2.58 (principal values −3.94, −2.47 and −1.32).", "Static permittivity, with the ions free and the cell held: 27.4 in the plane of a and b and 20.2 along c, with a mean of 25.0. Of the 16.5 that the ions add to the mean, 7.16 comes from the vibration at 296 cm⁻¹ (kinetic energy 78% O and 18% Ni), 2.33 from that at 259 cm⁻¹ (50% Ni and 48% O) and 2.32 from that at 527 cm⁻¹ (87% O and 13% Ti). The lowest vibration that adds 0.1 or more is at 226 cm⁻¹ (48% Ti, 42% Ni and 10% O), and adds 1.29. The polar vibrations' mean frequency, weighted by what each adds and taken over inverse squares, is 313 cm⁻¹.", "Optical vibrations at Γ, without the longitudinal shift, run from 186 to 664 cm⁻¹, and number 27. The lowest one's kinetic energy is 83% Ni and 15% Ti, and the highest one's 99% O. With the field that a long polar wave brings, the highest frequency in any direction is 698 cm⁻¹, and that vibration's kinetic energy is 71% O and 28% Ti."], "on_the_method": {"caveats": ["In revPBE+D3, whose gaps are usually too narrow, the least direct gap is only 1.35 eV, so the index and the figures that follow from it may be too large.", "D3's coefficients change steeply with this crystal's size, which may have given it a false cell, energy, modulus or magnetic order."]}}, "run_times": {"this_calculation": ["Our DFT code, revPBE+D3 DFPT Γ-point phonons, permittivity and Born charges with their ground state (20 atoms, 108 k-points, 144-point k-mesh for the field's response in a reduced basis, spin-polarised): 11 min on 16 vCPUs (Intel Xeon)."]}}